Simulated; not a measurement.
{"formula": "SrS3", "space_group": "Aea2", "property": "Seebeck coefficient against doping and temperature", "of": {"carriers": "electrons"}, "method": {"name": "Boltzmann equation at a constant relaxation time, on HSE06's bands with spin–orbit coupling, as our own script fitted them to its levels and r²SCAN's", "program": "The DFT code and BoltzTraP2 26.3.1", "known_error": "In our only tests with gaps over 1 eV in r²SCAN, on three oxides and TiCoSb, whose gaps reach 2.2 eV, it fell short of all 14 measured coefficients, typically by a third."}, "notes": ["BoltzTraP2 interpolated the bands from 126 k-points that symmetry leaves distinct, and misses further points near the edges by about 1 meV.", "Each mass is that of one parabolic band with as many electrons and the same conductivity or Seebeck coefficient.", "The values without an axis are for grains of all orientations side by side.", "While one sign of carrier conducts, the coefficient depends on how the relaxation time changes with energy, and not on its length. The second set of values has scattering in proportion to the density of states, which in doped crystals missed measurements by more, nearly always falling short, and sometimes had the wrong sign.", "The highest power factor is sought among the dopings of 10¹⁷ to 10²¹ per cm³ that give the coefficient the carriers' own sign, and leave the Fermi level within 0.5 eV of the gap.", "Doping only moves the Fermi level in the static crystal's bands, which is crude at 10²¹ per cm³. Phonon drag and polarons are left out, and whether the crystal can be so doped or so heated isn't calculated.", "The remaining notes are on the crystal's structure and ground state.", "A real form can lie above another if it is made at high pressure or temperature. DFT can also misrank two forms, as r²SCAN puts rutile above anatase, and hcp Co above bcc.", "The gap in r²SCAN+rVV10 is typically 20 to 30% too narrow, by our tests."], "structure": {"cell": {"a": 6.825, "b": 8.121, "c": 7.088}, "sites": [["Sr", "4a", 0, 0, 0], ["S", "4a", 0, 0, 0.4635], ["S", "8b", 0.1394, 0.1673, 0.6405]], "relaxed_in": "r²SCAN+rVV10", "starting_structure": "a calculated one from the Materials Project"}, "values": {"net_doping_per_cm3": [1e+18, 1e+19, 1e+20, 1e+21], "seebeck_coefficient_microvolt_per_K": {"300 K": [-554, -360, -189, -64], "600 K": [-673, -475, -283, -116], "900 K": [-731, -532, -336, -154]}, "seebeck_coefficient_with_scattering_by_density_of_states_microvolt_per_K": {"300 K": [-446, -253, -98, -35], "600 K": [-576, -380, -196, -65], "900 K": [-649, -451, -258, -96]}, "seebeck_coefficient_by_axis_microvolt_per_K": {"a": {"300 K": [-514, -319, -148, -25], "600 K": [-621, -423, -233, -85], "900 K": [-697, -499, -306, -152]}, "b": {"300 K": [-590, -394, -210, -67], "600 K": [-689, -491, -296, -121], "900 K": [-740, -542, -345, -158]}, "c": {"300 K": [-542, -348, -183, -67], "600 K": [-670, -473, -282, -116], "900 K": [-728, -530, -334, -151]}}, "conductivity_over_relaxation_time_1e18_per_ohm_m_s": {"300 K": [0.028, 0.28, 2.6, 21], "600 K": [0.023, 0.23, 2.2, 19], "900 K": [0.02, 0.2, 1.9, 17]}, "conductivity_over_relaxation_time_by_axis_1e18_per_ohm_m_s": {"a": {"300 K": [0.012, 0.12, 0.95, 3.7], "600 K": [0.0067, 0.067, 0.6, 3.3], "900 K": [0.0046, 0.046, 0.44, 3.1]}, "b": {"300 K": [0.028, 0.28, 3.0, 27], "600 K": [0.028, 0.28, 2.8, 25], "900 K": [0.025, 0.25, 2.5, 23]}, "c": {"300 K": [0.045, 0.44, 3.9, 31], "600 K": [0.035, 0.35, 3.3, 28], "900 K": [0.029, 0.29, 2.9, 25]}}, "fermi_level_above_the_conduction_band_bottom_eV": {"300 K": [-0.09, -0.03, 0.04, 0.17], "600 K": [-0.26, -0.14, -0.02, 0.15], "900 K": [-0.46, -0.28, -0.09, 0.12]}, "conductivity_mass_in_electron_masses": {"300 K": [0.99, 1.0, 1.1, 1.4], "600 K": [1.2, 1.2, 1.3, 1.5], "900 K": [1.4, 1.4, 1.5, 1.7]}, "seebeck_mass_in_electron_masses": {"300 K": [1.6, 1.6, 1.9, 2.2], "600 K": [2.0, 2.0, 2.1, 2.2], "900 K": [2.1, 2.1, 2.1, 2.1]}, "highest_power_factor_over_relaxation_time_1e10_W_per_m_K2_s": {"300 K": 11, "600 K": 27, "900 K": 40}, "doping_at_that_power_factor_per_cm3": {"300 K": 3e+20, "600 K": 6e+20, "900 K": 9e+20}, "seebeck_coefficient_at_that_power_factor_microvolt_per_K": {"300 K": -119, "600 K": -151, "900 K": -166}, "gap_of_these_bands_eV": 2.02}, "ground_state": {"method": "r²SCAN+rVV10", "program": "dft", "energy_above_hull_meV_per_atom": 22, "magnetic_order": "none"}, "notes_on_the_results": {"notes": ["The bands are r²SCAN's, corrected by a fit to HSE06's own levels at 49 k-points. Near the edges the fit misses a point that is left out of it by about 2 meV, on average.", "The bands have a gap of 2.02 eV, against a gap of 1.28 eV in r²SCAN with spin–orbit coupling.", "Within 0.3 eV of their bottom, the conduction bands have minima at the zone-boundary point k = (0, 1, 0) (one valley) and at the zone-boundary point k = (0, 1, 0) (one valley, 0.04 eV higher). Here k is in the reciprocal axes of the conventional cell. Valleys with a barrier of under 15 meV between them count as one.", "The remaining notes are on the crystal's structure and ground state.", "Another structure of this formula, one built by analogy with a form of BaS₃, in space group P-42_1m, lies 10 meV per atom below the crystal."]}, "run_times": {"this_property": ["r²SCAN single point, 2 runs (8 atoms): 5 s (60 k-points) and 8 s (192 k-points) on 4 vCPUs.", "r²SCAN single point with band energies (8 atoms, 60 k-points, bands at 79 k-points): 7 s on 16 vCPUs (Intel Xeon).", "r²SCAN single point with band energies (8 atoms, 60 k-points, bands at 15 k-points): 7 s on 4 vCPUs (AMD EPYC 9R45).", "r²SCAN+SOC single point with band energies, 4 runs (8 atoms, 60 k-points): from 7 s (bands at 29 k-points) to 18 s (bands at 73 k-points) on 16 vCPUs (AMD EPYC), summing to 48 s.", "r²SCAN+SOC single point with band energies (8 atoms, 60 k-points, bands at 6 k-points): 18 s on 4 vCPUs (AMD EPYC).", "Gaussian-process model of a hybrid's correction to the bands, 3 runs: 1 to 2 s each on 4 vCPUs (AMD EPYC), summing to 5 s.", "HSE06+SOC single point with band energies, 2 runs (8 atoms, 45 k-points, light settings): 77 s (bands at 16 k-points) and 94 s (bands at 21 k-points) on 16 vCPUs (AMD EPYC).", "BoltzTraP2, band interpolation and Boltzmann transport (8 atoms, 10 bands, 126 irreducible k-points): 5 s on 4 vCPUs (AMD EPYC).", "BoltzTraP2, band interpolation and search for valleys (8 atoms, 10 bands, 126 irreducible k-points): 3 s on 4 vCPUs (AMD EPYC).", "Together these used 64 vCPU-minutes."]}}